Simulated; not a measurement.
{"formula": "Nb3B2S", "space_group": "P6_3/mmc", "property": "Bader charges", "method": {"name": "r²SCAN, with Bader's analysis of the density", "program": "our DFT code", "known_error": "In our tests on over 100 crystals, our DFT code's and VASP's mean charges of an element differed by 0.01 e in the median, and by about 0.3 e at most, in perchlorates, where our DFT code's match a calculation with all the electrons."}, "notes": ["A Bader charge is not an oxidation state: in a salt it's usually smaller, and in an alloy it also counts how the atoms share the space.", "Our own script averages the atoms' charges, and gives any maximum of the density on a bond between two like atoms of a non-metal or metalloid to those atoms.", "Electrons between the atoms, as in an electride, count as an atom's unless the density has a maximum there."], "values": {"mean_charges_e": {"Nb": 1.43, "B": -1.54, "S": -1.22}, "mean_basin_volumes_Å3": {"Nb": 12.6, "B": 12.3, "S": 18.7}}, "structure": {"cell": {"a": 3.331, "c": 16.894}, "sites": [["Nb", "2a", 0, 0, 0], ["Nb", "4f", "1/3", "2/3", 0.1465], ["B", "4f", "1/3", "2/3", 0.5777], ["S", "2b", 0, 0, 0.25]], "relaxed_in": "r²SCAN", "starting_structure": "a calculated one from the Open Quantum Materials Database"}, "ground_state": {"method": "r²SCAN", "program": "our DFT code", "energy_above_hull_meV_per_atom": 87, "magnetic_order": "none"}, "run_times": {"this_property": ["Our DFT code, r²SCAN single point with Bader charges (12 atoms, 675 k-points): 19 s on 4 vCPUs (AMD EPYC)."]}}